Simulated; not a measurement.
{"formula": "LiV2F6", "space_group": "P4_2/mnm", "property": "orbital make-up of the electronic states", "method": {"name": "r²SCAN+U (U = 1 eV on V), with Löwdin's projections of the states", "program": "our DFT code", "known_error": "In our tests on eleven compounds of Cr to Ni, VASP's U, which acts on other orbitals than our DFT code's, gave the d states 1 to 9 points more of the valence edge, in one made the lowest empty state another band's, and moved the d states' centre up by up to 0.4 eV and the anion's p down by up to 0.6 in the five where those were compared, while another choice of orbitals often changes a share by 10 to 60% of itself."}, "notes": ["Our DFT code projects the states on free atoms' orbitals, made orthogonal by Löwdin's method, and our own script averages over energy, so counts and shares are approximate.", "A shell's centre is the mean energy of the middle 80% of its filled states, over all its element's atoms, and its marks are the means around their 10% and 90% points. Its count includes its share of the bonds, so a formally empty shell has one too.", "What a shell has below the lowest energy that is counted, as in the 2s bands of N, O and F, is left out, so its count can be short.", "Energies are from the Fermi level, and states are counted down to −12 eV. A shell may have gaps between its marks, so its centre is a mean and needn't be a level. Weight in a distant band can pull a mark far out, and the centre too.", "The U lowers the filled states of the shell that it acts on and raises the empty ones, so these figures depend on its size.", "Densities of states are of both spins, and are converged to about 5%, except beside narrow peaks and in dips. Those at the Fermi level are averaged over about 0.1 eV, so beside a steep edge they take in its tail.", "The rest of the states lies in shells that aren't named, such as most elements' outer s, or in no orbital, as between the atoms. Most metals' empty p shells aren't projected on, so their neighbours' counts and shares take in part of that weight.", "The remaining notes are on the crystal's structure and ground state.", "r²SCAN+U can choose the wrong magnetic order, or give one to a crystal that really has none."], "caution": "The crystal's structure or ground state is in some doubt; see the notes after the results.", "values": {"filled_shells": {"V 3d": {"electrons_per_atom": 3.1, "centre_eV": -2.26, "lower_mark_eV": -7.4, "upper_mark_eV": -0.3}, "F 2p": {"electrons_per_atom": 5.7, "centre_eV": -6.44, "lower_mark_eV": -7.7, "upper_mark_eV": -5.3}}, "states_at_the_fermi_level_per_eV_per_atom": 0.25, "mean_states_per_eV_per_atom_in_ranges_from_the_fermi_level": {"−1.5 to 0 eV": 0.37, "−0.3 to 0 eV": 0.32, "0 to 0.3 eV": 0.33, "0 to 1.5 eV": 0.074}, "shares_at_the_fermi_level_percent": {"V 3d": 89, "F 2p": 10, "the rest": 1}, "states_at_the_fermi_level_per_eV_per_atom_of_its_element": {"V 3d": 1.01, "F 2p": 0.039}}, "structure": {"cell": {"a": 4.669, "c": 9.267}, "sites": [["Li", "2a", 0, 0, 0], ["V", "4e", 0, 0, 0.3327], ["F", "4f", 0.3045, 0.3045, 0], ["F", "8j", 0.3011, 0.3011, 0.3316]], "relaxed_in": "r²SCAN+U (U = 1 eV on V)", "starting_structure": "a calculated one from the Materials Project"}, "ground_state": {"method": "r²SCAN+U", "program": "our DFT code", "energy_above_hull_meV_per_atom": 0, "magnetic_order": "ferromagnetic"}, "notes_on_the_results": {"notes": ["Within 1.5 eV of the Fermi level the density of states, per eV and atom and averaged over about 0.1 eV, is highest (1.26) at −0.95 eV. It stays above half of that from −1.23 to −0.83 eV. Within 1.5 eV of the Fermi level it is lowest (0.000) at the upper end of that range.", "The remaining notes are on the crystal's structure and ground state.", "The electrons with a U may settle in several states, and this is the lowest that a search found in this cell.", "The crystal comes out as a metal with its U, which suits insulators: a U favours moments, and an order of charges or orbitals that would open a gap can be missed."]}, "run_times": {"this_property": ["Our DFT code, r²SCAN+U single point with density of states (18 atoms, 256 k-points, 1,372-point k-mesh for the density of states, spin-polarised): 36 s on 16 vCPUs (AMD EPYC)."]}}